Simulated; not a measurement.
{"formula": "Sc2Rh2In3", "space_group": "C2/m", "property": "relaxed structure and formation energy", "method": {"name": "r²SCAN", "program": "dft", "known_error": "On alloys and other crystals with few anions or none in our tests, it missed measured formation enthalpies by 0.05 eV per atom and volumes by 1.5% on average. Its competing phases and elements may have used any of our builds. Put on one zero, their energies agreed within 0.13 meV per atom in nine of ten, but about one magnetic run in fifty ended in another state."}, "notes": ["A learned potential took the relaxation's first steps, and DFT finished it. No distortion of lower symmetry was looked for, except any that an order of spins or orbitals brings, so the crystal may be unstable against one.", "The hull is built from a list of measured and predicted phases of these elements, in the same method. Most of those were relaxed by a learned potential and then loosely by DFT, which in a few left the potential's cell as it was.", "In our tests the cohesive energies of 22 transition metals missed by 0.4 eV per atom on average, and a compound carries its elements' errors in proportion.", "The states at the Fermi level are averaged over about 0.1 eV.", "A label such as In1 counts that element's sites, in the structure's order.", "The formation energy is relative to hcp Sc (ferromagnetic in r²SCAN, unlike the real metal; the moments lower that metal by about 40 meV per Sc atom), fcc Rh and tetragonal In.", "Our list of phases has no other structure of this formula, so none was compared."], "values": {"formation_energy_eV_per_atom": -0.682, "energy_above_hull_meV_per_atom": 62, "cohesive_energy_eV_per_atom": 4.42, "band_gap_eV": 0.0, "states_at_fermi_level_per_eV_per_atom": 0.47, "unenhanced_sommerfeld_coefficient_mJ_per_K2_per_mol_of_atoms": 1.1, "density_g_per_cm3": 7.67, "volume_Å3_per_atom": 19.81, "magnetic_order": "none", "dimensions_of_bonding": 3, "is_polar": false, "nearest_neighbours_Å": {"Rh–In": 2.69, "Sc–Rh": 2.73}, "neighbours": {"Sc": "4 Rh (1 at 2.73, 2 at 2.87 and 1 at 2.91 Å), 8 In at 3.15 to 3.49 Å and 2 Sc at 3.52 Å", "Rh": "5 In (2 at 2.69, 1 at 2.73 and 2 at 2.90 Å), 4 Sc (1 at 2.73, 2 at 2.87 and 1 at 2.91 Å) and 1 Rh at 3.18 Å", "In1": "4 Rh at 2.69 Å, 2 In at 3.02 Å and 6 Sc (2 at 3.15 and 4 at 3.18 Å)", "In2": "3 Rh (1 at 2.73 and 2 at 2.90 Å), 4 In (1 at 2.84, 1 at 3.02 and 2 at 3.04 Å) and 5 Sc (1 at 3.15, 2 at 3.26 and 2 at 3.49 Å) [distorted cuboctahedron]"}, "lowest_mixture_of_other_formulas": [{"formula": "Sc3Rh2In4", "space_group": "P-6", "share_of_atoms": 0.6, "formation_energy_eV_per_atom": -0.726, "structure_is_by_analogy": true}, {"formula": "ScRh2In", "space_group": "Fm-3m", "share_of_atoms": 0.267, "formation_energy_eV_per_atom": -0.926, "structure_is_from": "the Materials Project"}, {"formula": "ScRhIn5", "space_group": "P4/mmm", "share_of_atoms": 0.133, "formation_energy_eV_per_atom": -0.459, "structure_is_by_analogy": true}], "energy_above_that_mixture_meV_per_atom": 62}, "structure": {"cell": {"a": 9.578, "b": 4.335, "c": 7.071, "beta": 109.21}, "sites": [["Sc", "4i", 0.3465, 0, 0.1959], ["Rh", "4i", 0.3522, 0, 0.8129], ["In", "2a", 0, 0, 0], ["In", "4i", 0.1324, 0, 0.4512]], "relaxed_in": "r²SCAN", "before_relaxation": {"source": "a calculated one from the Alexandria database", "space_group": "C2/m", "cell": {"a": 9.601, "b": 4.364, "c": 7.137, "beta": 109.11}, "sites": [["Sc", "4i", 0.3469, 0, 0.1956], ["Rh", "4i", 0.3504, 0, 0.813], ["In", "2a", 0, 0, 0], ["In", "4i", 0.1318, 0, 0.4498]]}}, "notes_on_the_results": {"notes": ["No lower state came from starting with parallel or opposed spins."]}, "run_times": {"relaxation_and_ground_state": ["The learned potential PET-MAD, first guess at the structure, which DFT may not use (7 atoms): 9 s on 4 vCPUs (Intel Xeon).", "r²SCAN single point, 7 runs (7 atoms): from 11 s (240 k-points, light settings) to 26 s (240 k-points, spin-polarised, light settings) on 4 vCPUs (AMD EPYC), summing to 1.9 min.", "r²SCAN single point, 5 runs: from 10 s to 15 s (both of those: 14 atoms, 120 k-points, spin-polarised, light settings) on 16 vCPUs (AMD EPYC), summing to 62 s.", "r²SCAN relaxation, 2 runs (7 atoms): 13 s (288 k-points, 6 steps) and 26 s (756 k-points, 5 steps) on 16 vCPUs (AMD EPYC).", "r²SCAN single point with band energies (7 atoms, 384 k-points, bands at 418 k-points): 12 s on 16 vCPUs (AMD EPYC).", "Together these used 38 vCPU-minutes."]}}